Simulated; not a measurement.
{"formula": "LiBH4", "space_group": "Pnma", "property": "vacancy", "of": {"defect": "B vacancy", "charge": 0}, "method": {"name": "r²SCAN supercell, relaxed in a fixed cell", "program": "dft", "known_error": "In 25 pure metals the vacancy's energy was 0.3 eV from the measured one on average and up to 1.1 eV off, and five vacancies other than O's in compounds with a gap were 0.2 to 1.1 eV too low; no alloy or metallic compound was checked, and of magnetic compounds only two oxides, whose O vacancies were 0.3 and 0.9 eV too high."}, "notes": ["It is in a supercell of 96 atoms that repeats every 9.7 Å.", "In the compound the chemical potential of B is at most its element's, and wherever it is lower, the vacancy costs less by as much.", "Only the neutral defect was calculated, though in a crystal with a gap a charged one may cost less.", "The remaining notes are on the crystal's structure and ground state.", "The gap in r²SCAN is typically 20 to 30% too narrow, by our tests."], "structure": {"cell": {"a": 7.189, "b": 4.369, "c": 6.548}, "sites": [["Li", "4c", 0.1563, 0.25, 0.1138], ["B", "4c", 0.3105, 0.25, 0.4257], ["H", "4c", 0.4038, 0.25, 0.2695], ["H", "4c", 0.4105, 0.25, 0.5757], ["H", "8d", 0.2099, 0.0258, 0.4243]], "relaxed_in": "r²SCAN", "starting_structure": "a calculated one from the Materials Project"}, "values": {"formation_energy_with_its_atom_put_in_its_element_eV": 3.59, "the_same_with_no_atom_moved_eV": 8.46, "element_as": "α-rhombohedral B (space group R-3m)", "change_of_net_moment_muB": 1.0}, "ground_state": {"method": "r²SCAN", "program": "dft", "energy_above_hull_meV_per_atom": 0, "magnetic_order": "none"}, "notes_on_the_results": {"notes": ["Relaxing moves the nearest atoms: 4 H by 0.11 to 0.94 Å outwards. That counts only the distance from the site, and the whole move is up to 2.22 Å. The distances that shorten by 0.4 Å or more, to under 3.6 Å, are 2 H–H from 1.98 to 0.77 Å, 1 H–Li from 3.17 to 2.14 Å, 1 H–Li from 3.53 to 2.30 Å, 1 H–Li from 3.17 to 2.65 Å, 1 H–Li from 3.97 to 3.49 Å, 2 H–Li from 4.15 to 3.53 Å and 32 more, which may include new bonds.", "The crystal's gap in r²SCAN is 7.61 eV, and the vacancy leaves 1.0 electrons in it, about 5.0 eV above the valence band, and 1.0 empty states in it, about 6.5 eV above the valence band, and 1.0 empty states in it, about 7.3 eV above the valence band.", "A learned potential (PET-OMat) gave DFT its first guess. It also pushed the atoms around this vacancy to look for other minima, and the lowest that it reached in that way led DFT to the same energy as another starting structure. Six further starting structures for DFT had a new bond between two of the vacancy's anions, or one anion moved into the empty site. One of the second kind gave the lowest form. Also relaxed: the same site from a starting structure with bonded anions, 0.05 eV higher (its largest move is H's 2.14 Å, its shortest new contact is H–H at 0.77 Å and its highest filled level lies about 5.1 eV above the valence band); the same site from its first guess, 0.11 eV higher (its largest move is H's 2.14 Å, its shortest new contact is H–H at 0.74 Å and its highest filled level lies about 5.1 eV above the valence band); the same site from a starting structure with bonded anions, 0.29 eV higher (its largest move is H's 2.01 Å, its shortest new contact is H–H at 0.75 Å and its highest filled level lies about 4.9 eV above the valence band); the same site from the undistorted crystal, 1.02 eV higher."]}, "run_times": {"this_property": ["The learned potential PET-OMat, relaxations of a supercell with a vacancy (95 atoms, 1 defect position): 3.5 min on 16 vCPUs (AMD EPYC).", "r²SCAN relaxation in a fixed cell, 19 runs (2×2×2 k-mesh): from 10 s (95 atoms, spin-polarised, 4 steps) to 1.9 min (95 atoms, 24 steps) on 16 vCPUs, summing to 14 min.", "r²SCAN single point, 23 runs (95 atoms, spin-polarised): from 9 s (2×2×2 k-mesh) to 53 s (16 k-points) on 16 vCPUs, summing to 11 min.", "r²SCAN single point, 2 runs (24 atoms): 9 s (32 k-points) and 9 s (64 k-points) on 4 vCPUs (Intel Xeon).", "Together these used 7.6 vCPU-hours.", "Its runs, timed or not, include those on the perfect crystal, but not any shared ones behind its element's energy."]}}